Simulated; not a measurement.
{"material": "amorphous SiO₂/largely crystalline HfO₂ with an oxide layer of 50% Gd and 50% Ta", "family": "dipole layers between amorphous silica and largely crystalline hafnia", "design": {"dopant": "Gd", "codopant": "Ta", "share": 50}, "added_cations_1e14_per_cm2": {"Gd": 3.63, "Ta": 3.63}, "method": "Learned potentials made this structure. NEP89 quenched the two films, and PET-MAD relaxed them, and then, with every mass set to 25 u, melted the middle of the stack at 5000 K, held it at 3200 K for 4.5 ps, cooled it to 1400 K in 9 ps and then to 100 K, and relaxed it. r²SCAN in VASP at 420 eV (PAW, Γ point, dipole correction) then relaxed it for up to 12 steps, towards 0.12 eV/Å. Atoms tagged 0 stayed where the potentials put them, and those tagged 2 moved as one body. A threshold shift is the vacuum step of a blank, which is the same stack with a layer of HfO₂, less this stack's. The learned potential is poor for open 4f shells, so it melted Y in place of Gd, and only the DFT relaxation tells the two apart. There Gd is trivalent, with its 4f electrons held in the core, so their levels are left out of the gap. Our DFT code has no PAW file of Eu, Gd or Yb with 4f in the core, so VASP calculated these cells. The undoped ones are our DFT code's.", "check_against_measurements": "This method missed its check: for six elements, differences between mean shifts were 0.32 V off, where 0.25 was allowed and predicting no change gives 0.44. That supports a large change's direction, and not its size. The other quantities are unchecked. Measured with Gd alone, in other stacks: about −0.35 V from a cap of unknown dose, though +0.11 V without the gate's silicon overlayer (Caraveo-Frescas et al., Applied Physics Letters, 2012).", "limits": "There is no silicon channel, gate metal or fixed charge, and the layer was put at the interface by hand. The potentials have no explicit long-range electrostatics. PET-MAD's energies favour large dipoles more than r²SCAN's do, so it probably exaggerates differences between layers. The slab's free faces can set its gap. The melt's height is fixed by an assumed volume for each oxide, which the added thickness mostly repeats.", "note": "This is one small glass. Its step scatters from glass to glass by 0.6 to 1.2 V, depending on the layer, so only the mean of many is a prediction. A state's shares are of its weight inside VASP's PAW spheres, and another division would give other shares.", "zero_of_the_shifts": "The blank only adds HfO₂ to HfO₂, which should shift nothing, yet its vacuum step lies 0.26 ± 0.05 V from that of the stack with no layer, for an unknown cause. So the zero of these shifts is unsure by about that much, and those from the blank were mostly more negative than the measured ones. This layer's mean shift is negative from the blank and positive from the stack with no layer, so the calculation doesn't show which way it moves a threshold.", "threshold_shift_of_all_cells_V": {"mean": -0.164, "standard_error": 0.07, "cells": 128, "mean_from_the_stack_with_no_layer": 0.1}, "r2SCAN": {"vacuum_step_hafnia_less_silica_eV": 0.437, "slab_gap_eV": 3.828, "highest_filled_state_shares": {"Si": 0.0, "O": 0.88, "Hf": 0.12, "Gd": 0.0, "Ta": 0.0}, "lowest_empty_state_shares": {"Si": 0.02, "O": 0.15, "Hf": 0.04, "Gd": 0.01, "Ta": 0.78}, "threshold_shift_V": -0.834, "largest_force_left_eV_per_angstrom": 0.689, "dopants": {"Gd": {"effective_coordination_number": 5.69, "oxygen_bond_angstrom": 2.305, "share_of_its_oxygens_on_Si": 0.55, "share_of_its_oxygens_on_Hf": 0.5}, "Ta": {"effective_coordination_number": 4.84, "oxygen_bond_angstrom": 1.925, "share_of_its_oxygens_on_Si": 0.37, "share_of_its_oxygens_on_Hf": 0.58}}, "Si_O_Si_bridges": 36, "oxygens_on_one_Si": 24, "O_O_bonds": 0}, "structure_from_the_learned_potentials": {"cell_angstrom": [10.5, 10.5, 31.0], "elements": "Si O O Si Si Si Si O O Si Si O Si O O O O O O Si O O Si O O O O Si O Si O Si O O O O O O Si O O O Si O Si O Si Si O Si O Si Si O O Si O O O O O O O Si O Si O O O O O O O O O O Hf O O O O O O Hf Hf O Hf Hf Hf Hf O Hf O O Hf Hf Hf O O O O O O Hf Hf O O O O O O O Hf O O Hf O O O O O Hf O Hf O O O O O O O Hf O Hf O Hf Hf O O O Hf O Hf Hf Gd O Ta O O O Ta O O Ta O O O O O Ta O Gd O O O O Gd Gd", "tags": "111001111100101010001101100110101000101010111000011100101001101101110101111211211211111112111211211121221121112122111221211122121221121121112211111111111111111111111111", "positions_angstrom": [[9.444, 9.788, 13.642], [4.44, 4.37, 11.118], [3.875, 7.972, 11.794], [3.596, 3.694, 6.848], [5.059, 10.08, 8.668], [6.116, 5.098, 15.241], [2.68, 0.935, 17.153], [7.566, 3.501, 11.157], [9.042, 3.57, 13.329], [0.689, 8.021, 17.426], [6.963, 6.134, 8.436], [6.933, 4.547, 8.726], [0.058, 9.097, 10.876], [4.485, 0.013, 5.458], [5.337, 1.722, 17.53], [4.47, 0.942, 7.972], [1.612, 8.697, 10.609], [0.477, 1.61, 8.115], [4.698, 9.013, 7.52], [1.615, 8.083, 7.307], [9.985, 8.991, 16.871], [10.417, 5.923, 9.516], [4.222, 6.594, 6.801], [0.996, 1.847, 12.41], [1.221, 0.593, 16.613], [10.227, 4.294, 7.457], [6.672, 10.283, 8.835], [3.126, 9.186, 11.095], [10.124, 4.005, 11.117], [5.058, 1.201, 6.455], [5.678, 2.182, 14.683], [3.952, 9.093, 6.057], [10.14, 10.402, 9.981], [4.401, 7.62, 5.52], [2.312, 8.982, 6.098], [0.42, 6.954, 7.235], [0.138, 3.697, 17.88], [8.428, 6.353, 7.733], [4.159, 3.285, 9.939], [5.656, 6.439, 7.544], [10.431, 9.328, 12.478], [4.059, 3.789, 8.396], [2.578, 1.608, 11.968], [3.104, 2.165, 10.511], [7.077, 3.197, 9.584], [4.502, 2.638, 6.004], [7.608, 0.792, 7.936], [0.862, 3.185, 7.932], [8.03, 2.126, 8.807], [8.027, 7.251, 11.057], [6.874, 0.012, 19.174], [0.794, 4.873, 10.403], [9.959, 5.845, 7.974], [2.048, 3.235, 6.832], [9.372, 8.007, 10.593], [10.395, 0.1, 8.369], [7.019, 6.927, 9.832], [1.39, 3.783, 9.359], [3.802, 5.15, 6.2], [4.16, 9.705, 9.932], [2.818, 0.01, 12.008], [8.996, 0.065, 7.507], [2.619, 1.044, 18.829], [2.71, 6.781, 15.521], [0.916, 9.347, 8.108], [8.796, 4.325, 11.905], [5.648, 2.515, 9.939], [7.108, 8.251, 11.95], [6.688, 1.162, 6.62], [1.802, 5.505, 11.435], [2.917, 7.122, 7.716], [7.323, 4.07, 15.673], [3.768, 0.047, 21.444], [4.258, 2.684, 21.271], [8.324, 5.246, 18.49], [6.837, 0.288, 25.542], [6.782, 1.993, 16.34], [1.227, 0.586, 21.307], [8.767, 6.064, 23.902], [7.9, 5.382, 20.925], [4.971, 4.619, 16.361], [10.031, 4.024, 23.161], [3.784, 6.981, 16.78], [8.057, 7.801, 16.236], [1.718, 3.214, 18.725], [1.254, 3.198, 14.718], [8.514, 0.93, 19.934], [5.151, 6.703, 21.162], [0.241, 2.371, 22.086], [5.365, 5.864, 24.412], [9.25, 7.57, 21.753], [5.721, 2.244, 22.623], [1.285, 7.255, 16.128], [3.678, 9.456, 24.37], [8.894, 6.718, 19.823], [10.43, 5.957, 22.66], [7.704, 7.642, 23.196], [6.786, 2.111, 20.703], [9.865, 0.875, 18.451], [1.869, 8.576, 18.438], [6.749, 4.866, 25.386], [3.665, 10.392, 16.459], [0.469, 7.565, 23.666], [5.597, 9.907, 24.352], [1.734, 6.634, 19.837], [6.65, 8.125, 20.884], [7.511, 2.731, 23.452], [6.289, 6.15, 22.675], [3.452, 5.63, 20.624], [3.97, 7.735, 22.235], [2.089, 2.528, 23.287], [0.186, 5.746, 20.619], [2.841, 0.599, 23.114], [6.163, 7.935, 24.522], [5.271, 6.933, 19.075], [9.033, 4.319, 16.879], [7.892, 2.785, 18.007], [6.482, 0.32, 22.735], [4.723, 4.151, 23.389], [9.445, 2.355, 15.784], [3.611, 6.596, 24.914], [3.024, 4.032, 22.221], [5.594, 4.199, 19.256], [2.409, 9.886, 20.16], [8.646, 9.322, 23.813], [9.99, 0.856, 23.257], [10.287, 0.377, 14.516], [9.002, 2.452, 25.491], [9.315, 2.648, 20.667], [1.938, 5.69, 22.879], [4.558, 1.342, 23.938], [7.496, 3.841, 19.762], [7.919, 0.264, 16.338], [8.279, 0.98, 24.373], [2.82, 2.568, 16.981], [10.297, 9.373, 22.524], [8.403, 4.107, 24.587], [5.736, 9.497, 14.418], [9.254, 10.005, 20.9], [6.508, 6.653, 15.439], [2.561, 7.723, 23.67], [1.556, 9.654, 23.418], [4.582, 8.783, 15.853], [4.464, 5.378, 18.151], [3.584, 5.999, 12.492], [5.718, 0.619, 11.986], [10.432, 2.343, 13.946], [8.664, 8.663, 14.476], [1.529, 8.237, 21.022], [1.603, 3.352, 20.739], [6.603, 9.826, 12.842], [8.368, 5.89, 11.917], [3.486, 2.415, 13.052], [6.207, 8.755, 19.036], [4.445, 9.494, 19.272], [2.492, 5.039, 18.384], [3.345, 7.884, 14.51], [2.743, 5.417, 14.678], [8.006, 7.936, 18.464], [9.782, 0.546, 16.652], [8.251, 0.25, 13.008], [3.526, 3.36, 15.043], [9.118, 6.189, 16.164], [6.168, 8.659, 17.067], [5.386, 4.782, 13.802], [0.095, 6.925, 18.494], [5.654, 2.785, 12.572], [5.014, 1.288, 19.574]]}, "structure_after_r2SCAN": {"cell_angstrom": [10.5, 10.5, 31.0], "elements": "Si O O Si Si Si Si O O Si Si O Si O O O O O O Si O O Si O O O O Si O Si O Si O O O O O O Si O O O Si O Si O Si Si O Si O Si Si O O Si O O O O O O O Si O Si O O O O O O O O O O Hf O O O O O O Hf Hf O Hf Hf Hf Hf O Hf O O Hf Hf Hf O O O O O O Hf Hf O O O O O O O Hf O O Hf O O O O O Hf O Hf O O O O O O O Hf O Hf O Hf Hf O O O Hf O Hf Hf Gd O Ta O O O Ta O O Ta O O O O O Ta O Gd O O O O Gd Gd", "tags": "111001111100101010001101100110101000101010111000011100101001101101110101111211211211111112111211211121221121112122111221211122121221121121112211111111111111111111111111", "positions_angstrom": [[9.446, 9.958, 13.709], [4.571, 4.453, 11.076], [3.968, 8.163, 11.948], [3.596, 3.694, 6.848], [5.059, 10.08, 8.668], [6.219, 5.322, 15.255], [2.704, 1.301, 17.241], [7.7, 3.535, 11.091], [8.954, 3.601, 13.343], [0.799, 8.366, 17.607], [6.963, 6.134, 8.436], [6.933, 4.547, 8.726], [0.079, 9.173, 10.946], [4.485, 0.013, 5.458], [5.464, 1.95, 17.629], [4.47, 0.942, 7.972], [1.653, 8.804, 10.718], [0.477, 1.61, 8.115], [4.698, 9.013, 7.52], [1.615, 8.083, 7.307], [10.029, 9.226, 16.961], [10.385, 5.896, 9.522], [4.222, 6.594, 6.801], [1.057, 1.968, 12.51], [1.234, 1.038, 16.663], [10.227, 4.294, 7.457], [6.672, 10.283, 8.835], [3.166, 9.317, 11.182], [10.298, 4.155, 11.331], [5.058, 1.201, 6.455], [5.675, 2.416, 14.769], [3.952, 9.093, 6.057], [10.144, 10.424, 9.98], [4.401, 7.62, 5.52], [2.312, 8.982, 6.098], [0.42, 6.954, 7.235], [0.319, 3.819, 17.892], [8.428, 6.353, 7.733], [4.22, 3.333, 9.95], [5.656, 6.439, 7.544], [10.414, 9.498, 12.52], [4.059, 3.789, 8.396], [2.622, 1.756, 12.038], [3.124, 2.284, 10.557], [7.105, 3.207, 9.585], [4.502, 2.638, 6.004], [7.608, 0.792, 7.936], [0.862, 3.185, 7.932], [8.03, 2.126, 8.807], [8.054, 7.299, 11.074], [6.988, 0.224, 19.352], [0.869, 4.926, 10.392], [9.959, 5.845, 7.974], [2.048, 3.235, 6.832], [9.441, 8.026, 10.664], [10.395, 0.1, 8.369], [7.065, 6.952, 9.825], [1.39, 3.783, 9.359], [3.802, 5.15, 6.2], [4.159, 9.73, 9.939], [2.884, 0.162, 12.051], [8.996, 0.065, 7.507], [2.682, 1.415, 18.922], [2.735, 7.162, 15.601], [0.916, 9.347, 8.108], [8.849, 4.386, 11.921], [5.683, 2.525, 9.942], [7.151, 8.306, 11.961], [6.688, 1.162, 6.62], [1.967, 5.636, 11.265], [2.917, 7.122, 7.716], [7.425, 4.309, 15.716], [3.853, 0.283, 21.52], [4.406, 2.924, 21.425], [8.839, 5.331, 18.773], [6.996, 0.554, 25.649], [6.833, 2.273, 16.391], [1.334, 0.848, 21.393], [8.926, 6.33, 24.009], [7.442, 5.846, 20.685], [5.039, 4.906, 16.362], [10.19, 4.29, 23.268], [3.895, 7.278, 16.808], [8.099, 7.993, 16.324], [1.862, 3.495, 18.847], [1.262, 3.556, 14.685], [8.61, 1.134, 20.156], [5.436, 6.812, 21.254], [0.406, 2.634, 22.184], [5.524, 6.131, 24.518], [9.346, 7.752, 21.856], [5.879, 2.52, 22.751], [1.354, 7.449, 16.381], [3.836, 9.722, 24.477], [8.97, 6.97, 19.908], [10.577, 6.208, 22.836], [7.862, 7.909, 23.303], [6.926, 2.428, 20.799], [9.778, 1.055, 18.558], [1.889, 9.301, 18.352], [6.908, 5.132, 25.493], [3.715, 10.836, 16.491], [0.628, 7.831, 23.773], [5.756, 10.173, 24.458], [1.859, 6.639, 20.189], [6.69, 8.425, 20.97], [7.67, 2.997, 23.559], [6.558, 6.385, 22.851], [3.675, 5.751, 20.827], [4.227, 7.781, 22.44], [2.248, 2.794, 23.394], [0.203, 5.903, 20.821], [3.0, 0.865, 23.221], [6.322, 8.201, 24.629], [5.281, 7.18, 19.176], [9.179, 4.491, 16.983], [7.942, 3.125, 17.999], [6.641, 0.586, 22.842], [4.882, 4.417, 23.496], [9.537, 2.598, 15.843], [3.769, 6.862, 25.021], [3.206, 4.29, 22.362], [5.652, 4.404, 19.12], [2.478, 10.152, 20.198], [8.804, 9.588, 23.92], [10.148, 1.122, 23.364], [10.267, 0.576, 14.572], [9.161, 2.718, 25.598], [9.468, 2.844, 20.8], [2.097, 5.956, 22.986], [4.716, 1.608, 24.045], [7.506, 4.102, 19.738], [7.954, 0.572, 16.364], [8.438, 1.246, 24.479], [2.937, 2.934, 17.077], [10.441, 9.644, 22.675], [8.562, 4.373, 24.694], [5.766, 9.63, 14.499], [9.402, 10.185, 21.041], [6.633, 6.867, 15.447], [2.719, 7.989, 23.776], [1.715, 9.92, 23.525], [4.566, 9.171, 15.994], [4.522, 5.689, 18.144], [3.705, 6.092, 12.44], [5.713, 0.699, 12.029], [10.461, 2.545, 14.026], [8.744, 8.816, 14.578], [1.807, 8.425, 21.052], [1.743, 3.673, 20.858], [6.569, 9.871, 12.872], [8.362, 5.929, 11.926], [3.548, 2.614, 13.072], [6.242, 8.995, 19.116], [4.498, 9.781, 19.282], [2.58, 5.365, 18.568], [3.207, 8.439, 14.759], [2.849, 5.843, 14.676], [8.049, 8.07, 18.531], [9.818, 0.732, 16.758], [8.199, 0.333, 13.054], [3.547, 3.661, 15.067], [9.154, 6.391, 16.378], [6.221, 8.906, 17.137], [5.491, 4.981, 13.808], [0.328, 7.368, 18.824], [5.762, 2.895, 12.65], [5.103, 1.538, 19.692]]}, "run_times": ["melt and quench of 2 cells with the learned potential PET-MAD, 64 runs (168 atoms): 2,312 to 5,656 s each on 4 vCPUs (AMD EPYC, Intel Xeon).", "r²SCAN relaxation in VASP, 128 runs (168 atoms): 1,260 to 5,704 s each on 16 vCPUs (AMD EPYC, Intel Xeon).", "HSE06 single point in VASP, 4 runs (168 atoms): 2,047 to 4,325 s each on 16 vCPUs (AMD EPYC)."]}